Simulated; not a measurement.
{"formula": "C20H39N5O7", "space_group": "P1", "property": "orbital make-up of the electronic states", "method": {"name": "r²SCAN+rVV10, with Löwdin's projections of the states", "program": "our DFT code", "known_error": "In our tests on 61 crystals, our DFT code and VASP agreed within 0.05 eV on a centre and 1 point on a share nine times in ten, but another choice of orbitals often changes a share by 10 to 60% of itself, and typically moves a centre by 0.1 eV, or by 0.3 for an early metal's d and 0.7 for a metal's p."}, "notes": ["Our DFT code projects the states on free atoms' orbitals, made orthogonal by Löwdin's method, and our own script averages over energy, so counts and shares are approximate.", "A shell's centre is the mean energy of the middle 80% of its filled states, over all its element's atoms, and its marks are the means around their 10% and 90% points. Its count includes its share of the bonds, so a formally empty shell has one too.", "What a shell has below the lowest energy that is counted, as in the 2s bands of N, O and F, is left out, so its count can be short.", "Energies are from the valence-band top, and states are counted down to −12 eV. A shell may have gaps between its marks, so its centre is a mean and needn't be a level. Weight in a distant band can pull a mark far out, and the centre too.", "The shares of the highest filled and the lowest empty state are means over any states that are degenerate with them. Those within 0.3 eV can differ, since a flatter band nearby can outweigh that state.", "The rest of the states lies in shells that aren't named, such as most elements' outer s, or in no orbital, as between the atoms.", "The remaining notes are on the crystal's structure and ground state.", "In a crystal of molecules, the gap in r²SCAN+rVV10 was typically 35 to 45% narrower than by G₀W₀ in our tests."], "structure": {"cell": {"a": 5.729, "b": 6.677, "c": 15.087, "alpha": 98.5, "beta": 93.67, "gamma": 95.67}, "sites": [["C", "1a", 0, 0, 0], ["C", "1a", 0.0175, 0.0143, 0.6445], ["C", "1a", 0.0768, 0.6648, 0.8071], ["C", "1a", 0.0438, 0.2592, 0.1321], ["C", "1a", 0.1726, 0.042, 0.8285], ["C", "1a", 0.2037, 0.6947, 0.5272], ["C", "1a", 0.1341, 0.4695, 0.1138], ["C", "1a", 0.2952, 0.5132, 0.3789], ["C", "1a", 0.3292, 0.7824, 0.6191], ["C", "1a", 0.3525, 0.0191, 0.7577], ["C", "1a", 0.4614, 0.9605, 0.2845], ["C", "1a", 0.4938, 0.2216, 0.7527], ["C", "1a", 0.7017, 0.7241, 0.9184], ["C", "1a", 0.6953, 0.0831, 0.3189], ["C", "1a", 0.6859, 0.2258, 0.0257], ["C", "1a", 0.8181, 0.0116, 0.4006], ["C", "1a", 0.8662, 0.9118, 0.9092], ["C", "1a", 0.8981, 0.8923, 0.2013], ["C", "1a", 0.8991, 0.2673, 0.2145], ["C", "1a", 0.9938, 0.5415, 0.5352], ["H", "1a", 0.0499, 0.4152, 0.5667], ["H", "1a", -0.021, -0.0085, 0.5721], ["H", "1a", -0.0682, 0.5933, 0.7584], ["H", "1a", 0.0508, 0.9042, 0.1628], ["H", "1a", -0.0097, 0.5595, 0.1018], ["H", "1a", 0.1482, 0.8152, 0.4915], ["H", "1a", 0.1921, 0.3666, 0.3773], ["H", "1a", 0.1928, 0.1733, 0.1423], ["H", "1a", 0.2391, 0.6638, 0.7738], ["H", "1a", 0.1875, 0.619, 0.3521], ["H", "1a", 0.2335, 0.454, 0.0542], ["H", "1a", 0.2479, 0.5527, 0.1708], ["H", "1a", 0.271, 0.1595, 0.4896], ["H", "1a", 0.3301, -0.018, 0.333], ["H", "1a", 0.3806, 0.335, 0.7363], ["H", "1a", 0.447, 0.4942, 0.3395], ["H", "1a", 0.4401, 0.4784, 0.5038], ["H", "1a", 0.3979, 0.01, 0.2224], ["H", "1a", 0.4729, 0.9109, 0.7746], ["H", "1a", 0.4814, 0.7986, 0.2693], ["H", "1a", 0.5226, 0.7083, 0.4715], ["H", "1a", 0.5921, 0.281, 0.817], ["H", "1a", 0.5286, 0.1246, 0.5057], ["H", "1a", 0.6159, 0.2002, 0.7005], ["H", "1a", 0.5405, 0.1058, 0.007], ["H", "1a", 0.5621, 0.7686, 0.9609], ["H", "1a", 0.6191, 0.6493, 0.8532], ["H", "1a", 0.6367, 0.3289, 0.0828], ["H", "1a", 0.6668, 0.2413, 0.342], ["H", "1a", 0.7109, 0.3118, 0.9701], ["H", "1a", 0.7646, 0.0273, 0.8867], ["H", "1a", 0.7968, 0.615, 0.9492], ["H", "1a", 0.7476, 0.8186, 0.1555], ["H", "1a", 0.9298, 0.794, 0.2513], ["H", "1a", 0.8662, 0.6151, 0.5758], ["H", "1a", 0.867, 0.9442, 0.6742], ["H", "1a", 0.9063, 0.4805, 0.4689], ["H", "1a", 1.0927, 0.5733, 0.8609], ["H", "1a", 1.0402, 0.1778, 0.6689], ["O", "1a", 0.0367, 0.0493, 0.4128], ["O", "1a", 0.146, 0.2113, 0.8693], ["O", "1a", 0.1847, 0.9344, 0.0226], ["O", "1a", 0.4173, 0.2216, 0.5243], ["O", "1a", 0.5096, 0.713, 0.6445], ["O", "1a", 0.6882, 0.9285, 0.4527], ["O", "1a", 0.8318, 0.4292, 0.249], ["N", "1a", 0.0399, 0.8727, 0.8433], ["N", "1a", 0.2319, 0.93, 0.6701], ["N", "1a", 0.3836, 0.5972, 0.4731], ["N", "1a", 0.8499, 0.09, 0.2461], ["N", "1a", 0.9017, 0.1446, 0.0533]], "relaxed_in": "r²SCAN+rVV10", "starting_structure": "a measured one from the Crystallography Open Database"}, "values": {"filled_shells": {"C 2p": {"electrons_per_atom": 2.8, "centre_eV": -5.1, "lower_mark_eV": -8.6, "upper_mark_eV": -2.9}, "H 1s": {"electrons_per_atom": 0.6, "centre_eV": -5.18, "lower_mark_eV": -9.7, "upper_mark_eV": -2.9}, "O 2p": {"electrons_per_atom": 4.7, "centre_eV": -2.95, "lower_mark_eV": -6.9, "upper_mark_eV": -0.4}, "N 2p": {"electrons_per_atom": 3.3, "centre_eV": -5.17, "lower_mark_eV": -9.7, "upper_mark_eV": -0.3}}, "shares_within_0.3_eV_of_the_valence_band_top_percent": {"O 2p": 43, "N 2p": 35, "C 2p": 13, "H 1s": 6, "the rest": 3}, "shares_within_0.3_eV_of_the_conduction_band_bottom_percent": {"C 2p": 50, "O 2p": 20, "N 2p": 13, "H 1s": 7, "the rest": 10}, "shares_of_the_highest_filled_state_percent": {"N 2p": 39, "O 2p": 38, "C 2p": 14, "H 1s": 6, "the rest": 3}, "shares_of_the_lowest_empty_state_percent": {"C 2p": 49, "O 2p": 20, "N 2p": 12, "H 1s": 8, "the rest": 10}}, "ground_state": {"method": "r²SCAN+rVV10", "program": "our DFT code", "energy_above_hull_meV_per_atom": 129, "magnetic_order": "none"}, "notes_on_the_results": {"notes": ["The remaining notes are on the crystal's structure and ground state.", "Its volume ends 7% smaller than in the measured structure from which it began. The calculation leaves out thermal and zero-point expansion."]}, "run_times": {"this_property": ["Our DFT code, r²SCAN+rVV10 single point with density of states (71 atoms, 60 k-points, 360-point k-mesh for the density of states): 3.7 min on 16 vCPUs (AMD EPYC)."]}}